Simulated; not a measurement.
{"formula": "K2Ge3Te5", "space_group": "C2/m", "property": "Bader charges", "method": {"name": "r²SCAN+rVV10, with Bader's analysis of the density", "program": "our DFT code", "known_error": "In our tests on over 100 crystals, our DFT code's and VASP's mean charges of an element differed by 0.01 e in the median, and by about 0.3 e at most, in perchlorates, where our DFT code's match a calculation with all the electrons."}, "notes": ["Sites are numbered by element in the order of the structure's list, and are given only where an element's atoms differ by 0.05 e or more.", "A Bader charge is not an oxidation state: in a salt it's usually smaller, and in an alloy it also counts how the atoms share the space.", "Our own script averages the atoms' charges, and gives any maximum of the density on a bond between two like atoms of a non-metal or metalloid to those atoms.", "The values leave out spin–orbit coupling."], "caution": "The crystal's structure or ground state is in some doubt; see the notes after the results.", "values": {"mean_charges_e": {"K": 0.8, "Ge": 0.43, "Te": -0.58}, "charges_of_unlike_sites_e": {"Ge1": 0.51, "Ge2": 0.39, "Te1": -0.61, "Te2": -0.5, "Te3": -0.64}, "mean_basin_volumes_Å3": {"K": 22.7, "Ge": 21.5, "Te": 44.5}}, "structure": {"cell": {"a": 16.181, "b": 4.276, "c": 11.23, "beta": 121.2}, "sites": [["K", "4i", 0.1748, 0, 0.748], ["Ge", "2a", 0, 0, 0], ["Ge", "4i", 0.4415, 0, 0.688], ["Te", "2d", 0, 0.5, 0.5], ["Te", "4i", 0.1598, 0, 0.2975], ["Te", "4i", 0.4, 0, 0.0616]], "relaxed_in": "r²SCAN+rVV10", "starting_structure": "a calculated one from the Alexandria database"}, "ground_state": {"method": "r²SCAN+rVV10", "program": "our DFT code", "energy_above_hull_meV_per_atom": 45, "magnetic_order": "none"}, "notes_on_the_results": {"notes": ["The remaining notes are on the crystal's structure and ground state.", "In r²SCAN+rVV10, a gap as narrow as this crystal's is often half the real one, or less."]}, "run_times": {"this_property": ["Our DFT code, r²SCAN+rVV10 single point with Bader charges (10 atoms, 135 k-points): 17 s on 16 vCPUs (Intel Xeon)."]}}